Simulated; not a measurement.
{"material": "amorphous SiO₂/largely crystalline HfO₂ with an oxide layer of 50% Al and 50% Na", "family": "dipole layers between amorphous silica and largely crystalline hafnia", "design": {"dopant": "Na", "codopant": "Al", "share": 50}, "added_cations_1e14_per_cm2": {"Al": 3.63, "Na": 3.63}, "method": "Learned potentials made this structure. NEP89 quenched the two films, and PET-MAD relaxed them, and then, with every mass set to 25 u, melted the middle of the stack at 5000 K, held it at 3200 K for 4.5 ps, cooled it to 1400 K in 9 ps and then to 100 K, and relaxed it. r²SCAN at 500 eV (PAW, Γ point, dipole correction) then relaxed it for up to 12 steps, towards 0.12 eV/Å. Atoms tagged 0 stayed where the potentials put them, and those tagged 2 moved as one body. The undoped stacks' and crystalline oxides' values were calculated beforehand in the DFT code, with the same PAW files. A threshold shift is the vacuum step of a blank, which is the same stack with a layer of HfO₂, less this stack's.", "check_against_measurements": "This method missed its check: for six elements, differences between mean shifts were 0.32 V off, where 0.25 was allowed and predicting no change gives 0.44. That supports a large change's direction, and not its size. The other quantities are unchecked. Measured with Al alone, in other stacks: +40 mV for each 10¹⁴/cm² (Suarez-Segovia et al., IEEE Electron Device Letters), and +0.12 V for 0.56 nm of its oxide (Zheng et al., IEEE Transactions on Electron Devices, 2022). No measured shift was compared for Na.", "limits": "There is no silicon channel, gate metal or fixed charge, and the layer was put at the interface by hand. The potentials have no explicit long-range electrostatics. PET-MAD's energies favour large dipoles more than r²SCAN's do, so it probably exaggerates differences between layers. The slab's free faces can set its gap. The melt's height is fixed by an assumed volume for each oxide, which the added thickness mostly repeats.", "note": "This is one small glass. Its step scatters from glass to glass by 0.6 to 1.2 V, depending on the layer, so only the mean of many is a prediction. A state's shares are as the DFT code divides it among the atoms, and another division would give other shares.", "zero_of_the_shifts": "The blank only adds HfO₂ to HfO₂, which should shift nothing, yet its vacuum step lies 0.26 ± 0.05 V from that of the stack with no layer, for an unknown cause. So the zero of these shifts is unsure by about that much, and those from the blank were mostly more negative than the measured ones.", "threshold_shift_of_all_cells_V": {"mean": -0.811, "standard_error": 0.077, "cells": 125, "mean_from_the_stack_with_no_layer": -0.545}, "r2SCAN": {"vacuum_step_hafnia_less_silica_eV": -0.688, "slab_gap_eV": 4.027, "highest_filled_state_shares": {"O": 0.94, "Si": 0.05, "Hf": 0.0, "Na": 0.01, "Al": 0.0}, "lowest_empty_state_shares": {"O": 0.4, "Si": 0.0, "Hf": 0.6, "Na": 0.0, "Al": 0.0}, "threshold_shift_V": -1.141, "largest_force_left_eV_per_angstrom": 0.103, "dopants": {"Al": {"effective_coordination_number": 3.94, "oxygen_bond_angstrom": 1.774, "share_of_its_oxygens_on_Si": 0.5, "share_of_its_oxygens_on_Hf": 0.57}, "Na": {"effective_coordination_number": 3.95, "oxygen_bond_angstrom": 2.417, "share_of_its_oxygens_on_Si": 0.65, "share_of_its_oxygens_on_Hf": 0.41}}, "Si_O_Si_bridges": 42, "oxygens_on_one_Si": 12, "O_O_bonds": 0}, "structure_from_the_learned_potentials": {"cell_angstrom": [10.5, 10.5, 28.0], "elements": "O O Si O O Si O O O O Si Si O Si O O Si Si Si O Si O O O Si Si O O O O Si Si O O O O Si O O O O O Si O Si Si O Si O O O O Si O O O O O O O O Si O Si Si Si O O Si O O O O O Hf O O O O O O Hf Hf Hf Hf O Hf Hf O O O O O O O Hf O Hf O O O O O O Hf O Hf Hf O O Hf O Hf O O O O O Hf Hf Hf O O Hf O O O Hf O O O Hf Hf O O Hf O O O O Hf Hf O O O O Na O O Na Na O Al O O O Na Al Al Al", "tags": "1001110011011110011100101001010001101000000101000011000101100111111101012112212121111221111122222121122112221122212211111111222211122122121122221111111111111111", "positions_angstrom": [[1.939, 5.307, 11.677], [4.109, 6.675, 7.239], [1.584, 4.051, 7.762], [9.29, 9.291, 11.941], [7.376, 5.596, 10.873], [1.964, 3.933, 10.809], [2.352, 7.379, 5.486], [8.678, 5.124, 7.379], [1.986, 1.642, 9.197], [8.263, 3.723, 9.325], [1.629, 8.667, 6.206], [8.705, 5.55, 11.849], [0.879, 7.3, 12.964], [1.504, 8.87, 9.415], [6.802, 1.169, 14.578], [1.655, 8.47, 7.832], [7.398, 9.168, 8.295], [5.524, 8.94, 13.992], [9.272, 10.115, 10.603], [3.348, 3.207, 11.243], [3.836, 0.393, 6.064], [2.869, 3.189, 7.294], [4.51, 7.75, 13.42], [0.127, 3.354, 7.598], [4.342, 6.302, 14.151], [7.943, 5.652, 6.015], [7.91, 9.407, 5.195], [1.524, 7.593, 10.374], [6.96, 10.434, 7.375], [2.878, 9.719, 9.708], [5.672, 6.67, 7.659], [6.789, 10.482, 5.754], [5.194, 10.15, 5.514], [0.104, 9.731, 9.657], [4.748, 10.328, 13.498], [5.534, 3.272, 6.42], [0.956, 6.596, 11.538], [0.074, 8.82, 5.718], [6.182, 8.06, 8.354], [6.534, 6.389, 6.327], [7.602, 4.289, 5.143], [2.514, 9.981, 5.812], [3.943, 3.288, 6.064], [4.51, 1.132, 10.166], [9.007, 8.393, 5.921], [5.394, 1.338, 13.835], [3.984, 0.674, 7.669], [2.973, 6.073, 6.233], [8.116, 2.613, 7.046], [3.692, 1.853, 5.31], [0.636, 3.072, 11.103], [1.846, 4.454, 9.289], [9.042, 3.619, 7.893], [3.614, 4.779, 5.41], [7.008, 1.477, 5.11], [4.423, 4.828, 13.481], [8.846, 6.849, 5.368], [2.822, 6.142, 14.772], [8.906, 3.888, 12.168], [8.65, 8.45, 7.519], [5.913, 5.393, 8.627], [3.256, 0.756, 9.143], [9.234, 1.292, 10.649], [9.767, 2.502, 11.711], [4.784, 2.502, 11.025], [6.851, 4.569, 9.734], [10.007, 6.047, 11.009], [5.823, 3.453, 10.247], [7.038, 2.917, 5.88], [7.917, 9.693, 9.722], [1.665, 5.462, 6.984], [5.527, 2.047, 12.38], [0.318, 5.877, 22.884], [1.658, 2.607, 17.927], [2.854, 4.037, 18.682], [7.958, 7.618, 20.875], [5.238, 0.623, 21.07], [0.787, 0.19, 18.064], [8.003, 2.366, 22.83], [3.726, 0.255, 17.093], [0.313, 2.377, 22.889], [4.926, 9.171, 17.431], [2.548, 7.414, 18.769], [10.323, 6.135, 17.48], [5.177, 5.868, 17.236], [0.311, 9.38, 22.89], [6.71, 4.118, 22.457], [7.907, 7.89, 18.741], [9.029, 9.456, 19.312], [0.701, 0.844, 15.68], [3.82, 2.349, 19.278], [8.916, 6.011, 19.161], [7.958, 4.116, 20.872], [8.003, 9.363, 22.836], [5.238, 4.123, 21.067], [1.46, 7.628, 22.461], [10.488, 0.625, 21.073], [2.639, 0.732, 18.639], [2.708, 7.634, 20.874], [6.836, 2.395, 18.629], [9.025, 9.589, 14.78], [7.958, 0.615, 20.877], [5.238, 7.626, 21.069], [9.358, 2.22, 19.17], [3.29, 3.861, 14.861], [10.486, 7.628, 21.074], [4.122, 2.374, 21.356], [6.709, 7.618, 22.46], [4.256, 2.132, 14.669], [6.845, 4.881, 17.459], [1.458, 0.628, 22.464], [8.008, 5.862, 22.83], [9.374, 2.372, 21.359], [8.766, 0.506, 16.996], [5.562, 2.371, 22.884], [2.754, 9.379, 22.835], [5.448, 6.245, 15.335], [1.494, 3.28, 14.495], [8.039, 3.982, 18.702], [10.467, 9.394, 16.551], [10.336, 2.036, 17.285], [0.875, 7.959, 17.91], [3.73, 4.328, 16.843], [7.8, 0.711, 18.81], [2.709, 4.126, 20.871], [2.759, 5.878, 22.825], [2.756, 2.381, 22.833], [9.376, 5.872, 21.358], [1.469, 5.576, 18.579], [1.284, 8.654, 15.338], [4.001, 5.781, 19.174], [9.372, 9.375, 21.362], [6.707, 0.618, 22.461], [6.087, 7.414, 18.119], [5.565, 5.872, 22.881], [4.126, 5.875, 21.353], [9.646, 4.096, 17.424], [10.488, 4.123, 21.073], [9.024, 7.788, 17.093], [3.579, 9.306, 19.206], [1.463, 4.125, 22.459], [4.121, 9.375, 21.36], [5.56, 9.371, 22.888], [2.709, 0.632, 20.878], [9.264, 2.373, 15.392], [3.704, 7.534, 17.182], [4.908, 9.482, 11.156], [5.613, 9.056, 15.584], [6.522, 9.756, 18.507], [8.683, 4.696, 14.946], [2.759, 10.474, 15.02], [0.178, 6.044, 15.576], [1.288, 7.043, 14.638], [10.063, 1.608, 12.996], [6.868, 8.811, 13.171], [8.542, 6.574, 13.109], [0.072, 1.159, 8.481], [8.364, 0.745, 15.2], [0.272, 2.063, 14.476], [8.58, 8.479, 13.328]]}, "structure_after_r2SCAN": {"cell_angstrom": [10.5, 10.5, 28.0], "elements": "O O Si O O Si O O O O Si Si O Si O O Si Si Si O Si O O O Si Si O O O O Si Si O O O O Si O O O O O Si O Si Si O Si O O O O Si O O O O O O O O Si O Si Si Si O O Si O O O O O Hf O O O O O O Hf Hf Hf Hf O Hf Hf O O O O O O O Hf O Hf O O O O O O Hf O Hf Hf O O Hf O Hf O O O O O Hf Hf Hf O O Hf O O O Hf O O O Hf Hf O O Hf O O O O Hf Hf O O O O Na O O Na Na O Al O O O Na Al Al Al", "tags": "1001110011011110011100101001010001101000000101000011000101100111111101012112212121111221111122222121122112221122212211111111222211122122121122221111111111111111", "positions_angstrom": [[1.919, 5.235, 11.668], [4.109, 6.675, 7.239], [1.584, 4.051, 7.762], [9.182, 9.203, 11.945], [7.35, 5.528, 10.876], [1.944, 3.871, 10.794], [2.352, 7.379, 5.486], [8.678, 5.124, 7.379], [1.928, 1.564, 9.132], [8.228, 3.698, 9.308], [1.629, 8.667, 6.206], [8.693, 5.447, 11.82], [0.801, 7.164, 12.965], [1.481, 8.821, 9.427], [6.629, 0.88, 14.54], [1.655, 8.47, 7.832], [7.398, 9.168, 8.295], [5.353, 8.674, 13.919], [9.24, 10.052, 10.623], [3.301, 3.102, 11.211], [3.836, 0.393, 6.064], [2.869, 3.189, 7.294], [4.384, 7.449, 13.353], [0.127, 3.354, 7.598], [4.172, 6.014, 14.105], [7.943, 5.652, 6.015], [7.91, 9.407, 5.195], [1.494, 7.529, 10.374], [6.96, 10.434, 7.375], [2.854, 9.673, 9.713], [5.672, 6.67, 7.659], [6.789, 10.482, 5.754], [5.194, 10.15, 5.514], [0.077, 9.662, 9.687], [4.612, 10.076, 13.38], [5.534, 3.272, 6.42], [0.92, 6.511, 11.523], [0.074, 8.82, 5.718], [6.182, 8.06, 8.354], [6.534, 6.389, 6.327], [7.602, 4.289, 5.143], [2.514, 9.981, 5.812], [3.943, 3.288, 6.064], [4.482, 1.079, 10.124], [9.007, 8.393, 5.921], [5.239, 1.083, 13.775], [3.984, 0.674, 7.669], [2.973, 6.073, 6.233], [8.116, 2.613, 7.046], [3.692, 1.853, 5.31], [0.61, 3.011, 11.05], [1.852, 4.431, 9.287], [9.042, 3.619, 7.893], [3.614, 4.779, 5.41], [7.008, 1.477, 5.11], [4.245, 4.539, 13.437], [8.846, 6.849, 5.368], [2.652, 5.869, 14.727], [8.897, 3.79, 12.152], [8.65, 8.45, 7.519], [5.913, 5.393, 8.627], [3.219, 0.706, 9.123], [9.206, 1.228, 10.608], [9.763, 2.415, 11.679], [4.751, 2.422, 11.016], [6.812, 4.521, 9.731], [9.984, 5.947, 10.963], [5.788, 3.41, 10.271], [7.038, 2.917, 5.88], [7.89, 9.668, 9.728], [1.665, 5.462, 6.984], [5.446, 1.875, 12.366], [0.042, 5.516, 22.859], [1.415, 2.272, 17.929], [2.62, 3.685, 18.655], [7.683, 7.258, 20.85], [4.962, 0.262, 21.045], [0.539, -0.141, 18.065], [7.727, 2.006, 22.804], [3.472, -0.073, 17.065], [0.037, 2.017, 22.864], [4.676, 8.84, 17.382], [2.309, 7.065, 18.742], [10.091, 5.788, 17.446], [4.936, 5.547, 17.228], [0.035, 9.019, 22.865], [6.435, 3.757, 22.432], [7.662, 7.529, 18.705], [8.774, 9.092, 19.276], [0.52, 0.54, 15.678], [3.573, 1.997, 19.258], [8.684, 5.661, 19.14], [7.683, 3.755, 20.846], [7.727, 9.003, 22.81], [4.962, 3.762, 21.042], [1.185, 7.268, 22.436], [10.212, 0.264, 21.048], [2.399, 0.389, 18.62], [2.433, 7.273, 20.849], [6.609, 2.045, 18.597], [8.853, 9.328, 14.764], [7.683, 0.254, 20.852], [4.962, 7.265, 21.044], [9.12, 1.88, 19.149], [3.134, 3.579, 14.844], [10.21, 7.267, 21.049], [3.847, 2.013, 21.331], [6.433, 7.258, 22.435], [4.083, 1.846, 14.606], [6.586, 4.561, 17.499], [1.183, 0.267, 22.439], [7.732, 5.502, 22.805], [9.098, 2.011, 21.333], [8.551, 0.191, 16.97], [5.286, 2.01, 22.859], [2.478, 9.018, 22.809], [5.233, 5.927, 15.33], [1.337, 3.004, 14.529], [7.8, 3.632, 18.68], [10.246, 9.063, 16.579], [10.112, 1.717, 17.266], [0.623, 7.613, 17.921], [3.513, 3.993, 16.826], [7.563, 0.358, 18.783], [2.434, 3.765, 20.846], [2.483, 5.517, 22.8], [2.48, 2.02, 22.808], [9.1, 5.511, 21.333], [1.237, 5.224, 18.527], [1.094, 8.359, 15.388], [3.759, 5.434, 19.149], [9.096, 9.014, 21.336], [6.432, 0.257, 22.436], [5.825, 7.103, 18.098], [5.29, 5.511, 22.856], [3.85, 5.514, 21.327], [9.393, 3.762, 17.376], [10.212, 3.762, 21.048], [8.784, 7.43, 17.058], [3.335, 8.957, 19.172], [1.188, 3.765, 22.434], [3.846, 9.014, 21.334], [5.285, 9.01, 22.862], [2.433, 0.271, 20.852], [9.089, 2.048, 15.33], [3.452, 7.199, 17.149], [4.871, 9.39, 11.064], [5.346, 8.782, 15.517], [6.284, 9.431, 18.423], [8.67, 4.383, 14.812], [2.557, 10.164, 14.978], [0.017, 5.743, 15.551], [1.122, 6.775, 14.64], [10.067, 1.461, 12.91], [6.73, 8.577, 13.136], [8.521, 6.448, 13.085], [0.007, 1.088, 8.449], [8.17, 0.451, 15.195], [0.137, 1.762, 14.476], [8.455, 8.307, 13.286]]}, "run_times": ["melt and quench of 2 cells with the learned potential PET-MAD, 64 runs (160 atoms): 2,497 to 6,176 s each on 4 vCPUs (AMD EPYC, Intel Xeon).", "r²SCAN relaxation, 125 runs (160 atoms): 102 to 936 s each on 16 vCPUs (AMD EPYC, Intel Xeon).", "HSE06 single point, 4 runs (160 atoms): 386 to 855 s each on 16 vCPUs (AMD EPYC, Intel Xeon)."]}